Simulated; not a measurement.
{"formula": "ZrTi3V8", "space_group": "Cm", "property": "magnetic moments under pressure", "method": {"name": "r²SCAN, from cells of slightly less and more volume with the shape and atoms relaxed, at 0 K", "program": "dft", "known_error": "In our tests of r²SCAN on three strongly magnetic metals, the net moment's fall with pressure was within 12% of the measured one in two of them, but three times too small in YFe₂, and in 29 crystals whose d ln m/d ln V was 1 or more, another meta-GGA found no magnetic order in half, and typically differed by a factor of two in the rest."}, "notes": ["The remaining notes are on the crystal's structure and ground state.", "r²SCAN can give a metal moments that are too large, or that the real one lacks, and can choose the wrong order."], "values": {"log_moment_slope_with_log_volume": 7.72, "hydrostatic_bulk_modulus_GPa": 98.9}, "structure": {"cell": {"a": 8.947, "b": 5.142, "c": 8.106, "beta": 91.66}, "sites": [["Zr", "2a", 0, 0, 0], ["Ti", "2a", 0.0005, 0, 0.3833], ["Ti", "2a", 0.3329, 0, 0.5025], ["Ti", "2a", 0.3344, 0, 0.8721], ["V", "2a", 0.4934, 0, 0.1926], ["V", "2a", 0.6578, 0, 0.4398], ["V", "2a", 0.6608, 0, 0.938], ["V", "2a", 0.8414, 0, 0.6816], ["V", "4b", 0.0936, 0.2345, 0.6831], ["V", "4b", 0.257, 0.2506, 0.195]], "relaxed_in": "r²SCAN", "starting_structure": "a calculated one from the Alexandria database"}, "ground_state": {"method": "r²SCAN", "program": "dft", "energy_above_hull_meV_per_atom": 91, "magnetic_order": "antiferromagnetic"}, "notes_on_the_results": {"notes": ["With 2% less and more volume (steps of 0.02 in ln V), and the shape and atoms relaxed, in the same magnetic order, the pressure changes by +1.89 and −2.07 GPa, which is a bulk modulus of 98.9 GPa. Each 1% of volume changes a by 0.40%, b by 0.14% and c by 0.45%, and the angles too.", "The integral of the spin density's size, which is 0.75 μB per atom, changes by −17.80% when squeezed and by +13.08% when stretched, so d ln m/d ln V is 7.72.", "The remaining notes are on the crystal's structure and ground state.", "The crystal's relaxation began in space group P3m1 with 12 atoms in the primitive cell, and didn't keep that symmetry."]}, "run_times": {"this_property": ["r²SCAN relaxation in a fixed cell, 9 runs (24 atoms, 240 k-points, spin-polarised): from 4.3 min (6 steps) to 12 min (5 steps) on 16 vCPUs, summing to 82 min."]}}